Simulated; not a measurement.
{"formula": "(O2)Pd2(HF)2(HF2)F8", "space_group": "P-1", "property": "Bader charges", "method": {"name": "r²SCAN+rVV10, with Bader's analysis of the density", "program": "our DFT code", "known_error": "In our tests on over 100 crystals, our DFT code's and VASP's mean charges of an element differed by 0.01 e in the median, and by about 0.3 e at most, in perchlorates, where our DFT code's match a calculation with all the electrons."}, "notes": ["Sites are numbered by element in the order of the structure's list, and are given only where an element's atoms differ by 0.05 e or more.", "A Bader charge is not an oxidation state: in a salt it's usually smaller, and in an alloy it also counts how the atoms share the space.", "Our own script averages the atoms' charges, and gives any maximum of the density on a bond between two like atoms of a non-metal or metalloid to those atoms.", "The remaining notes are on the crystal's structure and ground state.", "Where the moments lie on non-metals, the gap in r²SCAN+rVV10 can be far narrower than a hybrid functional's.", "r²SCAN+rVV10 can choose the wrong magnetic order, or give one to a crystal that really has none."], "caution": "The crystal's structure or ground state is in some doubt; see the notes after the results.", "structure": {"cell": {"a": 5.493, "b": 9.419, "c": 9.951, "alpha": 113.25, "beta": 103.26, "gamma": 102.01}, "sites": [["Pd", "2i", 0.0509, 0.245, 0.2936], ["Pd", "2i", 0.3418, 0.7761, 0.1917], ["O", "2i", 0.1665, 0.3628, 0.7226], ["O", "2i", 0.2988, 0.4672, 0.714], ["H", "2i", 0.123, 0.2879, 0.0552], ["H", "2i", 0.2975, 0.0621, 0.3783], ["H", "2i", 0.3384, 0.0264, 0.8706], ["F", "2i", 0.0262, 0.3101, 0.9475], ["F", "2i", 0.1281, 0.9922, 0.861], ["F", "2i", 0.1232, 0.7883, 0.5764], ["F", "2i", 0.2168, 0.4651, 0.4353], ["F", "2i", 0.2475, 0.9304, 0.358], ["F", "2i", 0.2279, 0.7087, 0.809], ["F", "2i", 0.2364, 0.2726, 0.1504], ["F", "2i", 0.2482, 0.6189, 0.2585], ["F", "2i", 0.3085, 0.1465, 0.6706], ["F", "2i", 0.346, 0.1946, 0.3979], ["F", "2i", 0.4381, 0.9426, 0.1232], ["F", "2i", 0.4345, 0.6297, 0.0393]], "relaxed_in": "r²SCAN+rVV10", "starting_structure": "a calculated one from the Open Quantum Materials Database"}, "values": {"mean_charges_e": {"Pd": 1.9, "O": 0.29, "H": 0.75, "F": -0.55}, "charges_of_unlike_sites_e": {"F1": -0.62, "F2": -0.65, "F3": -0.48, "F4": -0.46, "F5": -0.63, "F6": -0.47, "F7": -0.64, "F8": -0.47, "F9": -0.46, "F10": -0.62, "F11": -0.63, "F12": -0.49}, "mean_basin_volumes_Å3": {"Pd": 10.4, "O": 10.8, "H": 0.8, "F": 14.3}}, "ground_state": {"method": "r²SCAN+rVV10", "program": "our DFT code", "energy_above_hull_meV_per_atom": 0, "magnetic_order": "ferromagnetic", "kind_of_order_is_decided_in_this_method": false}, "notes_on_the_results": {"notes": ["The remaining notes are on the crystal's structure and ground state.", "The magnetic order is undecided, since the lowest states are too close to rank with confidence."]}, "run_times": {"this_property": ["Our DFT code, r²SCAN+rVV10 single point with Bader charges (38 atoms, 96 k-points, spin-polarised): 2.0 min on 16 vCPUs (Intel Xeon)."]}}